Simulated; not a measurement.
{"formula": "CeO2", "space_group": "Fm-3m", "property": "point defect", "of": {"defect": "interstitial Na"}, "method": {"name": "HSE06 supercell at one k-point, with the atoms relaxed from where r²SCAN left them after a search in PBEsol, and corrected for its size, with r²SCAN's changes of energy in a larger supercell of 117 atoms", "program": "VASP 6.6.1, with our DFT code for the band gap and the permittivities, and pydefect 0.10.1 for the correction", "known_error": "This sort of defect wasn't checked systematically, but donors' levels deeper than 0.1 eV were 0.3 eV from measured ones on average, and anion vacancies' 0.5 eV; those tests had no larger supercell and no relaxation in the hybrid. This method failed a later check on impurities of many sorts, though it would have passed without the cases in Ge. It missed 11 of 52 measured levels, and we allowed at most a fifth. With each missed one put at a band edge, it was off by 17% of the gap on average, and a guess of mid-gap by 24%. That leaves out 54 more, which it hadn't settled or hadn't been run for. Of the 33 in hosts other than Ge it missed 2, and was off by 9%, against that guess's 24%."}, "notes": ["Charges from +1 to −1 were calculated, in a supercell of 60 atoms whose images lie 10.2 Å apart. There, at one mean-value k-point, away from Γ, VASP relaxed four defect structures with PBEsol, and then, with r²SCAN, the best at each charge that the defect held. A relaxation stops, often at its first step in the second functional, once it is predicted to gain under 4 meV more in the first or 8 meV in the second, and that gain is counted. One that runs out of steps may have up to 50 meV left. The size correction (after Kumagai and Oba) uses a static permittivity of 29.", "Only its likeliest places were calculated, so a lower one may have been missed. Only the nearest neighbours are listed, so longer bonds may be left out.", "The remaining notes are on the crystal's structure and ground state.", "The gap in r²SCAN is typically 20 to 30% too narrow, by our tests."], "caution": "Some of these results are doubtful; see the notes after them.", "structure": {"cell": {"a": 5.438}, "sites": [["Ce", "4a", 0, 0, 0], ["O", "8c", 0.25, 0.25, 0.25]], "relaxed_in": "r²SCAN", "starting_structure": "a measured one from the Crystallography Open Database"}, "values": {"host_band_gap_eV": 3.51, "stable_charges": null, "transition_levels": [{"charges": "+1/0", "above_valence_band_eV": null, "below_conduction_band_eV": null}]}, "ground_state": {"method": "r²SCAN", "program": "our DFT code", "energy_above_hull_meV_per_atom": 0, "magnetic_order": "none"}, "notes_on_the_results": {"notes": ["VASP then relaxed the perfect cell and two of the defect's structures in HSE06, on the same lattice. The perfect cell's atoms hardly moved. The valence-band top is the perfect cell's highest level, moved by r²SCAN's step from its k-point to the true top, and the gap of 3.5 eV is HSE06's by our DFT code.", "The study in r²SCAN has these doubts. An electron traps itself beside it by 0.34 eV, and in the perfect crystal by 0.26 eV, so the defect hardly binds it, and the energy and levels at a charge of 0 aren't counted. The hybrid started only from its structures, so a level beside a charge of 0 isn't settled here either.", "With r²SCAN, VASP also relaxed the states that are stable or nearly so in a larger supercell, of 117 atoms whose images lie 12.8 Å apart, and corrected them likewise. That changed their energies by −0.01 eV at +1 and +0.01 eV at 0. HSE06 wasn't run in that cell, and its energies at those charges are given the same changes.", "As the Fermi level rises through the gap, the defect's charge seems to go from +1 to 0. (+1/0) isn't settled, and came out 3.07 eV above the valence-band top and 0.44 eV below the conduction-band bottom. No negative state was found to be stable in the gap (but no starting structure put a second electron into the first one's distortion).", "Counting from the valence-band top, the study from r²SCAN's energies, in the same gap, has (+1/0) at 3.17 eV. That study's energy at a charge of 0 isn't plain r²SCAN's, whose self-interaction tends to spread a carrier. The trapped electron's energy is taken from its orbital, as calculated in the same structure without that carrier. Not all of that study's levels are settled.", "At a charge of +1, it has 8 O at 2.35 Å and 6 Ce at 2.84 Å. At a charge of 0, with one unpaired electron and 83% of the atoms' spin on one Ce, it has 8 O at 2.37 Å and 6 Ce at 2.84 Å.", "The defect's own relaxation in HSE06 gained 0.01 eV at +1 and 0.04 eV at 0. With self-interaction taken out, the study in r²SCAN traps an electron 0.34 eV from the conduction-band bottom, at a charge of 0. Methods can differ by half an eV or more on such a carrier, even on one structure.", "The following capture's numbers are only for information, and aren't settled, since its level isn't. At a charge of 0 the defect can capture a hole from the valence-band top, which frees 3.07 eV. The atoms then move, by 1.1 amu^½ Å in mass-weighted distance, and give 0.68 eV to phonons, so the emission peaks at 2.39 eV. Of that relaxation, 0.24 eV is the correction for the cell's size, mostly for the ions' polarisation beyond it. The motion and its forces are only those within the cell. By the forces that set off that motion, the phonons' mean energy is 64 meV, and so the Huang–Rhys factor is 11. That makes the band 0.49 eV wide at half its height in the cold, and 0.54 eV at 300 K. The two states' parabolas cross 2.1 eV up, which is the classical barrier to capture without light. Any error in HSE06's gap passes into these energies.", "Much of the conduction-band bottom lies on Ce, whose 4f levels r²SCAN misplaces, so the defect's levels are less sure than usual.", "HSE06 often makes so wide a gap too narrow, by a few tenths of an eV or, in the widest, by over 2 eV, so levels may lie further from one edge or both than is given, and one just inside the true gap may be missed.", "This defect has settled charges or levels only in r²SCAN, so no other functional confirms them.", "Across a series of dopants between the atoms in this crystal, r²SCAN, HSE06 and DD-RSH-CAM mostly agree on the trend of the levels that all three give as values. Among 6 dopants, 20 pairs of those levels have the same charges and lie at least 5% of the gap apart in some functional, and all three put 16 of these pairs in the same order. That leaves out any level that one of them doesn't settle, on which they may agree less."]}, "run_times": {"this_property": ["Our DFT code, r²SCAN single point (3 atoms, 6×6×6 k-mesh): 2 s on 4 vCPUs (AMD EPYC).", "Our DFT code, HSE06 single point with band energies (3 atoms, 6×6×6 k-mesh, bands at 4 k-points): 15 s on 16 vCPUs (AMD EPYC).", "Our DFT code, r²SCAN single point with band energies (3 atoms, 432 k-points, bands at 4 k-points): 3 s on 4 vCPUs (AMD EPYC).", "Our DFT code, r²SCAN DFPT Γ-point phonons, permittivity and Born charges with their ground state (3 atoms, 7×7×7 k-mesh, 8×8×8 k-mesh for the field's response in a reduced basis, 12×12×12 k-mesh for the sum of the electric susceptibility): 41 s on 4 vCPUs (AMD EPYC).", "pydefect, finite-size charge corrections, 13 runs: 2 to 4 s each on 4 vCPUs (AMD EPYC), summing to 34 s.", "Its runs, timed or not, include those on the perfect crystal, and the semilocal search for the defect's structures."]}}